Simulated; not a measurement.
{"formula": "Hf3N2", "space_group": "P-3m1", "property": "plasma frequency and Fermi velocity", "method": {"name": "r²SCAN", "program": "The DFT code and BoltzTraP2 26.3.1", "known_error": "In our tests on 28 metals, its plasma frequencies missed the measured ones by 13% in the median and were mostly too high, most of all in the magnets Fe and FeSn, at 1.7 and 2.6 times the measured."}, "notes": ["BoltzTraP2 interpolated the bands from 846 irreducible k-points. The sums over the Fermi surface are at 300 K, without spin–orbit coupling. The plasma frequency is Drude's, unscreened. All electrons are taken to have one mean free path λ, which isn't calculated. Correlations that make electrons heavier are left out."], "structure": {"cell": {"a": 3.17, "c": 7.94}, "sites": [["Hf", "1a", 0, 0, 0], ["Hf", "2d", "1/3", "2/3", 0.3378], ["N", "2d", "1/3", "2/3", 0.8408]], "relaxed_in": "r²SCAN", "starting_structure": "a calculated one from the Alexandria database"}, "values": {"plasma_frequency_eV": 3.55, "rms_fermi_velocity_1e5_m_per_s": 3.6, "resistivity_times_mean_free_path_1e-16_ohm_m2": 15.0, "lowest_plasma_frequency_eV": 3.38, "highest_plasma_frequency_eV": 3.63, "resistivity_times_mean_free_path_along_best_axis_1e-16_ohm_m2": 14.5, "resistivity_times_mean_free_path_along_worst_axis_1e-16_ohm_m2": 16.0}, "ground_state": {"method": "r²SCAN", "program": "dft", "energy_above_hull_meV_per_atom": 98, "magnetic_order": "none"}, "notes_on_the_results": {"notes": ["The plasma frequency is 3.63 eV in the ab plane and 3.38 along c, with a root mean square of 3.55. On their own k-mesh, these sums have 0.51 states per eV and atom at the Fermi level.", "The resistivity times λ is 14.5 × 10⁻¹⁶ Ω m² in the ab plane and 16.0 along c, with a harmonic mean of 15.0.", "The remaining notes are on the crystal's structure and ground state.", "The crystal lies 98 meV per atom above another structure of this formula, one from the Materials Project in space group R-3m."]}, "run_times": {"this_property": ["r²SCAN single point with band energies, 4 runs (5 atoms, 576 k-points): from 12 s (bands at 119 k-points) to 23 s (bands at 320 k-points) on 4 vCPUs (Intel Xeon), summing to 69 s.", "r²SCAN single point with band energies (5 atoms, 576 k-points, bands at 846 k-points): 23 s on 16 vCPUs (Intel Xeon).", "BoltzTraP2, band interpolation and Boltzmann transport, 3 runs (5 atoms, 3 bands): from 5 s (119 irreducible k-points) to 9 s (846 irreducible k-points) on 4 vCPUs (AMD EPYC), summing to 20 s.", "Together these used 12 vCPU-minutes."]}}